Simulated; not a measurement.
{"film": "phosphosilicate glass with one P to eight Si", "guest": "Co", "method": "Plane-wave PAW DFT in our DFT code, at Γ, in fixed periodic cells with one added atom of the guest. Many starts were proposed by a learned potential, and r²SCAN found every structure here, with a cutoff of 330 eV, coarse grids and a held total spin. Energies are single points at those structures, with a free spin and the program's search for lower electronic states, in r²SCAN, r²SCAN+rVV10 and PBEsol at 570 eV, and in HSE06 and DD-PBE0 at 510 eV. (The cutoffs are smooth, and the program's warnings quote their upper ends, 10% higher.) Another method may prefer another site, spin or path than r²SCAN's. DD-PBE0 is PBE0 with 1/ε∞ of exact exchange, here 0.46. A full shell with a wide gap was tested for a magnetic state only in r²SCAN. There is no spin–orbit coupling, and no thermal or zero-point term. A cell's highest filled and lowest empty Kohn–Sham levels are given where they lie at the guest, shifted for its images, which can put them outside the gap.", "cells": "The film is modelled by 5 periodic cells, with no surface, which were chosen from 12 for a low energy and a wide gap. Each was built from chosen groups, with no dangling bond, by Wooten, Winer and Weaire's bond switching on our own rough springs, at a chosen 2.2 g/cm³, so its chemistry is assumed, and a deposited film has more defects. The learned potential PET-MAD-S 1.6 then relaxed each, with or without a brief anneal, and kept whichever of 50 or more local disturbances lowered it, and r²SCAN+rVV10 relaxed it to zero stress. This record uses 3 of them.", "check_against_measurements": "We found no measured energy of solution or charge level to check these against. Ten ions' bonds in silica, two silicate glasses and As₂Se₃ were a mean of 3.7% from those in X-ray absorption, and mostly too long, which missed our mark of 3%. The measured ions have compensating charges nearby, which these lack, and six are in a glass of another composition.", "known_errors": "Cells scatter by a median 0.14 eV, and in 10 trials another seed's first search moved the stablest energy by a mean of 0.15 eV (each about 6% of a typical one), and at worst by 0.65 eV. In cells four times as large, 9 energies at charge +1 moved by a mean of 0.02 eV (about 1%), 16 at +2 by 0.10 eV (2%), and 10 at higher charges by 0.25 eV (5%), and at worst by 0.53 eV. About a tenth of charged sites have a potential that is centred away from the guest, and can be further off. VASP's r²SCAN, at the same structures, differed from 21 energies of solution by a mean of 0.04 eV (1.5%). A search twice as hard found a site over 0.1 eV lower for 16 of 81 charges, and ended that much higher for 3. Real films have rarer and deeper sites, and other defects, than a few small cells do, and their density may differ.", "film_alone": {"atoms_in_a_cell": {"Si": 32, "P": 4, "O": 74}, "density_g_per_cm3": 2.31, "r²SCAN_permittivity_at_Γ_as_a_median_of_three_cells": {"static": 4.0, "optical": 2.19}, "gap_at_Γ_eV": {"r²SCAN": 6.0, "r²SCAN+rVV10": 5.88, "PBEsol": 5.3, "HSE06": 7.1, "DD-PBE0": 10.04}}, "definitions": "An energy of solution is that of moving one atom from its own crystal (ferromagnetic hcp Co, relaxed in each semilocal method on a dense mesh), or from the vacuum, to the lowest site found in a cell. Any electrons go to or from the middle of that method's gap. A real contact sets another Fermi level, and each eV higher adds the charge × 1 eV, so a negative energy needn't mean that the metal dissolves. A charge is the whole cell's, and needn't be the guest's oxidation state. Its images are corrected by Kumagai and Oba's scheme. Charges from −1 to +3 were tried. A learned potential relaxed over 100 starts in a cell, in its voids and its bonds, and at each charge r²SCAN relaxed the lowest few and some others. The guest replaces no atom, so a slow reaction with the film could end lower. A charge has values only if r²SCAN leaves no loose electron, hole or spin in the film in at least half of the cells, though the film's own bonds may take up or give a pair of electrons. A level under 0 or over the gap lies in a band. Two of the film's atoms count as bonded up to 0.33 Å over their covalent radii's sum, unless both are Si, Ge, B or P and they share two or more N, O or C neighbours. A bond is listed as broken or made only if their distance also changes by over 0.5 Å, and a metal's contacts with metals, Si or Ge aren't listed.", "stablest_charge_at_mid-gap": {"r²SCAN": "+1", "r²SCAN+rVV10": "+1", "PBEsol": "+1", "HSE06": "+1", "DD-PBE0": "+2"}, "its_mean_energy_of_solution_eV": {"from_its_crystal": {"r²SCAN": 2.01, "r²SCAN+rVV10": 1.96, "PBEsol": 2.99}, "from_the_free_atom": {"r²SCAN": -2.61, "r²SCAN+rVV10": -2.94, "PBEsol": -2.83, "HSE06": -2.32, "DD-PBE0": -2.63}}, "references'_moments_μB": {"the_free_atom": 3.0, "an_atom_of_its_crystal": {"r²SCAN": 1.8, "r²SCAN+rVV10": 1.7, "PBEsol": 1.6}}, "mean_charge_levels_over_the_valence_edge_eV": {"r²SCAN": {"+3/+2": -1.36, "+2/+1": 2.0, "+1/0": 3.4, "0/−1": 4.26}, "r²SCAN+rVV10": {"+3/+2": -1.36, "+2/+1": 2.01, "+1/0": 3.38, "0/−1": 4.26}, "PBEsol": {"+3/+2": -1.32, "+2/+1": 1.58, "+1/0": 3.11, "0/−1": 3.69}, "HSE06": {"+3/+2": -0.98, "+2/+1": 3.1, "+1/0": 4.2, "0/−1": 5.49}, "DD-PBE0": {"+3/+2": 0.37, "+2/+1": 5.32, "+1/0": 5.85, "0/−1": 7.87}}, "methods_agree_on": {"the_stablest_charge": false, "the_sign_from_its_crystal": true, "the_sign_from_the_free_atom": true}, "by_charge": {"−1": {"mean_from_its_crystal_eV": {"r²SCAN": 3.68, "r²SCAN+rVV10": 3.71, "PBEsol": 4.49}, "mean_from_the_free_atom_eV": {"r²SCAN": -0.95, "r²SCAN+rVV10": -1.18, "PBEsol": -1.33, "HSE06": 0.27, "DD-PBE0": 1.34}, "r²SCAN_lowest_sites": {"cell 2": {"from_its_crystal_eV": 4.28, "charge_correction_in_that_eV": 0.37, "film's_bonds_changed": {"broken": {"P–O": 1}}, "neighbours_Å": "O 1.82, O 1.85", "guest's_Bader_charge_e": 0.72, "cell's_moment_μB": 2.0, "guest's_Hirshfeld_moment_μB": 1.93, "highest_filled_level": {"over_the_film's_valence_edge_eV": 5.14, "share_on_the_guest": 0.91}}}}, "0": {"mean_from_its_crystal_eV": {"r²SCAN": 2.42, "r²SCAN+rVV10": 2.39, "PBEsol": 3.45}, "mean_from_the_free_atom_eV": {"r²SCAN": -2.21, "r²SCAN+rVV10": -2.5, "PBEsol": -2.37, "HSE06": -1.67, "DD-PBE0": -1.5}, "r²SCAN_lowest_sites": {"cell 1": {"film's_bonds_changed": {"broken": {"P–O": 1}, "made": {"Si–O": 1}}, "guest's_Bader_charge_e": 1.39, "cell's_moment_μB": 3.0, "guest's_Hirshfeld_moment_μB": 2.66, "highest_filled_level": {"over_the_film's_valence_edge_eV": 1.74, "share_on_the_guest": 0.82}, "lowest_empty_level": {"over_the_film's_valence_edge_eV": 3.9, "share_on_the_guest": 0.88}, "atoms_within_3.6_Å_of_the_guest_xyz": "O 0.72 -1.06 -1.41; O 0.47 -1.05 1.54; O -1.90 -0.41 -0.29; O 1.53 1.49 0.22; P 1.94 -1.04 1.84; O 2.86 -0.44 0.80; O -0.48 2.82 1.06; P -2.43 -1.22 -1.43; P 0.27 -2.47 -1.81; Si 3.03 0.89 -0.49; Si 1.05 3.03 0.58; O -0.04 -3.27 -0.39; O -1.45 -2.21 -2.10"}, "cell 2": {"from_its_crystal_eV": 2.84, "film's_bonds_changed": {"broken": {"P–O": 1}}, "guest's_Bader_charge_e": 1.32, "cell's_moment_μB": 3.0, "guest's_Hirshfeld_moment_μB": 2.62, "highest_filled_level": {"over_the_film's_valence_edge_eV": 1.98, "share_on_the_guest": 0.71}, "lowest_empty_level": {"over_the_film's_valence_edge_eV": 4.31, "share_on_the_guest": 0.82}, "atoms_within_3.6_Å_of_the_guest_xyz": "O 0.28 -1.15 1.41; O -1.75 0.62 -0.36; O 0.72 -1.57 -1.37; O 1.32 1.82 0.51; O -1.84 -1.86 -0.63; Si 0.59 -0.36 2.73; O 1.30 0.59 -2.51; P -2.84 -0.49 -0.48; Si -0.77 -2.22 -1.78; O 0.00 1.19 2.70; Si 1.92 -0.88 -2.24; Si 0.67 2.41 1.93; O 3.23 -0.77 -1.27; O -3.29 -0.80 1.08"}, "cell 3": {"film's_bonds_changed": {"broken": {"Si–O": 1, "P–O": 2}, "made": {"Si–O": 1, "P–O": 1}}, "guest's_Bader_charge_e": 1.14, "cell's_moment_μB": 3.0, "guest's_Hirshfeld_moment_μB": 2.59, "highest_filled_level": {"over_the_film's_valence_edge_eV": 1.98, "share_on_the_guest": 0.3}, "lowest_empty_level": {"over_the_film's_valence_edge_eV": 4.03, "share_on_the_guest": 0.8}}}}, "+1": {"mean_from_its_crystal_eV": {"r²SCAN": 2.01, "r²SCAN+rVV10": 1.96, "PBEsol": 2.99}, "mean_from_the_free_atom_eV": {"r²SCAN": -2.61, "r²SCAN+rVV10": -2.94, "PBEsol": -2.83, "HSE06": -2.32, "DD-PBE0": -2.33}, "r²SCAN_lowest_sites": {"cell 1": {"charge_correction_in_that_eV": 0.43, "film's_bonds_changed": "none", "guest's_Bader_charge_e": 0.82, "cell's_moment_μB": 2.0, "guest's_Hirshfeld_moment_μB": 1.92, "highest_filled_level": {"over_the_film's_valence_edge_eV": 2.44, "share_on_the_guest": 0.89}, "lowest_empty_level": {"over_the_film's_valence_edge_eV": 4.64, "share_on_the_guest": 0.64}}, "cell 2": {"from_its_crystal_eV": 2.24, "charge_correction_in_that_eV": 0.42, "film's_bonds_changed": "none", "neighbours_Å": "O 1.90, O 2.03, O 2.29", "guest's_Bader_charge_e": 0.8, "cell's_moment_μB": 2.0, "guest's_Hirshfeld_moment_μB": 1.94, "highest_filled_level": {"over_the_film's_valence_edge_eV": 2.3, "share_on_the_guest": 0.89}, "lowest_empty_level": {"over_the_film's_valence_edge_eV": 4.88, "share_on_the_guest": 0.67}}, "cell 3": {"charge_correction_in_that_eV": 0.38, "film's_bonds_changed": {"broken": {"Si–O": 1}, "made": {"Si–O": 1}}, "neighbours_Å": "O 2.02, O 2.04, O 2.17, O 2.18", "guest's_Bader_charge_e": 0.85, "cell's_moment_μB": 2.0, "guest's_Hirshfeld_moment_μB": 1.9, "highest_filled_level": {"over_the_film's_valence_edge_eV": 3.57, "share_on_the_guest": 0.92}, "atoms_within_3.6_Å_of_the_guest_xyz": "O -1.28 -0.51 1.47; O 1.53 -0.38 1.30; O 1.22 0.46 -1.74; O -0.55 2.11 -0.04; P 2.42 0.80 1.35; O -0.79 -0.92 -2.66; Si 0.75 2.97 0.45; Si 0.33 0.18 -3.10; O 1.67 2.16 1.55; Si 2.84 0.33 -1.46; P -1.27 -1.49 2.58; O 3.21 1.00 0.01; Si -2.07 2.71 0.19; O 0.08 -2.22 2.79"}}}, "+2": {"mean_from_its_crystal_eV": {"r²SCAN": 3.01, "r²SCAN+rVV10": 2.89, "PBEsol": 4.06}, "mean_from_the_free_atom_eV": {"r²SCAN": -1.62, "r²SCAN+rVV10": -2.01, "PBEsol": -1.76, "HSE06": -1.87, "DD-PBE0": -2.63}, "r²SCAN_lowest_sites": {"cell 1": {"charge_correction_in_that_eV": 1.69, "film's_bonds_changed": "none", "guest's_Bader_charge_e": 1.41, "cell's_moment_μB": 3.0, "guest's_Hirshfeld_moment_μB": 2.69, "highest_filled_level": {"over_the_film's_valence_edge_eV": -1.46, "share_on_the_guest": 0.85}, "lowest_empty_level": {"over_the_film's_valence_edge_eV": 0.88, "share_on_the_guest": 0.85}}, "cell 2": {"from_its_crystal_eV": 3.27, "charge_correction_in_that_eV": 1.58, "film's_bonds_changed": {"broken": {"Si–O": 1}, "made": {"Si–O": 2}}, "neighbours_Å": "O 1.94, O 1.96, O 2.06, O 2.10", "guest's_Bader_charge_e": 1.44, "cell's_moment_μB": 3.0, "guest's_Hirshfeld_moment_μB": 2.71, "highest_filled_level": {"over_the_film's_valence_edge_eV": -1.01, "share_on_the_guest": 0.86}, "lowest_empty_level": {"over_the_film's_valence_edge_eV": 1.29, "share_on_the_guest": 0.89}, "atoms_within_3.6_Å_of_the_guest_xyz": "O -0.33 1.08 1.58; O 1.01 0.10 -1.68; O -1.35 -0.20 -1.55; O 0.50 -1.82 0.90; Si -0.29 -0.20 -2.91; O -2.90 -0.06 0.48; Si 2.66 -0.09 -1.64; O 3.05 0.68 -0.25; Si -2.92 0.20 -1.13; P -0.01 0.91 3.03; Si 0.70 -1.93 2.58; O -0.17 -3.03 -1.36; Si 0.35 -3.33 0.12; O 0.71 -0.44 3.26"}, "cell 3": {"charge_correction_in_that_eV": 1.58, "film's_bonds_changed": {"broken": {"Si–O": 1}, "made": {"Si–O": 1}}, "neighbours_Å": "O 1.92, O 1.96, O 2.12, O 2.19", "guest's_Bader_charge_e": 1.46, "cell's_moment_μB": 3.0, "guest's_Hirshfeld_moment_μB": 2.72, "highest_filled_level": {"over_the_film's_valence_edge_eV": -1.29, "share_on_the_guest": 0.78}, "lowest_empty_level": {"over_the_film's_valence_edge_eV": 0.89, "share_on_the_guest": 0.9}}}}, "+3": {"mean_from_its_crystal_eV": {"r²SCAN": 7.37, "r²SCAN+rVV10": 7.18, "PBEsol": 8.03}, "mean_from_the_free_atom_eV": {"r²SCAN": 2.74, "r²SCAN+rVV10": 2.29, "PBEsol": 2.21, "HSE06": 2.67, "DD-PBE0": 2.02}, "r²SCAN_lowest_sites": {"cell 1": {"charge_correction_in_that_eV": 3.58, "film's_bonds_changed": {"broken": {"Si–O": 1}, "made": {"Si–O": 1}}, "neighbours_Å": "O 1.76, O 1.83, O 2.04, O 2.13", "guest's_Bader_charge_e": 1.69, "cell's_moment_μB": 4.0, "guest's_Hirshfeld_moment_μB": 3.01, "lowest_empty_level": {"over_the_film's_valence_edge_eV": -2.07, "share_on_the_guest": 0.67}}, "cell 2": {"from_its_crystal_eV": 7.61, "charge_correction_in_that_eV": 3.54, "film's_bonds_changed": {"broken": {"Si–O": 2}, "made": {"Si–O": 2}}, "neighbours_Å": "O 1.70, O 1.80, O 2.01, O 2.10", "guest's_Bader_charge_e": 1.66, "cell's_moment_μB": 4.0, "guest's_Hirshfeld_moment_μB": 2.97, "lowest_empty_level": {"over_the_film's_valence_edge_eV": -1.79, "share_on_the_guest": 0.63}}, "cell 3": {"charge_correction_in_that_eV": 3.07, "film's_bonds_changed": {"broken": {"Si–O": 1}, "made": {"Si–O": 1}}, "guest's_Bader_charge_e": 1.56, "cell's_moment_μB": 2.48, "guest's_Hirshfeld_moment_μB": 2.84, "highest_filled_level": {"over_the_film's_valence_edge_eV": -2.24, "share_on_the_guest": 0.79}}}}}, "doubts": ["Some of these results are doubtful; see the notes after them."], "notes_on_the_results": {"doubts": ["At charge +3 in cell 3, in r²SCAN, r²SCAN+rVV10, PBEsol, HSE06 and DD-PBE0, a hole lies in the film, or in a new bond between its anions.", "At charge +3 in cell 3, the state in r²SCAN, r²SCAN+rVV10, HSE06 and DD-PBE0 has a moment of about 2 μB, but the structure was found with 4.", "At charge +3 in cell 3, the state in PBEsol has a moment of about 3 μB, but the structure was found with 4.", "At charge +3 in cell 3, the program questions the state or energy in HSE06 and DD-PBE0 (changed_orbitals).", "At charge +3 in cell 3, the program questions the state or energy in HSE06 (gap_may_close)."]}, "run_times": ["the guest's starting places, by geometry alone, 3 runs: 9 s each on 4 vCPUs (AMD EPYC).", "relaxations with a learned potential, and not DFT, 30 runs (111 atoms): 5 to 35 s each on one shared H100.", "relaxations at each charge, in r²SCAN at the searches' cutoff, in our DFT code, 3 runs (111 atoms): 4,765 to 10,463 s each on 16 vCPUs (Intel Xeon).", "single points in r²SCAN, then r²SCAN+rVV10, then PBEsol, with the search for lower states, in our DFT code, 18 runs (110 to 111 atoms): 50 to 1,891 s each on 8 vCPUs (AMD EPYC, AMD EPYC 9755, Intel Xeon).", "single points in HSE06, then DD-PBE0, with the search for lower states, in our DFT code, 3 runs (110 atoms): 14 to 17 s each on one H200.", "relaxations at each charge, in r²SCAN at the searches' cutoff, in our DFT code, 2 runs (111 atoms): 1,248 to 2,085 s each on 4 vCPUs (AMD EPYC 9755, Intel Xeon).", "single points in HSE06, then DD-PBE0, with the search for lower states, in our DFT code, 13 runs (111 atoms): 41 to 75 s each on one H100.", "single points in HSE06, then DD-PBE0, with the search for lower states, in our DFT code, 2 runs (111 atoms): 1,494 to 1,543 s each on 16 vCPUs (AMD EPYC, Intel Xeon).", "relaxations of the film with the guest taken out, in r²SCAN at the searches' cutoff, in our DFT code, 3 runs (110 atoms): 360 to 1,002 s each on 4 vCPUs (AMD EPYC, AMD EPYC 9755, Intel Xeon).", "single points in r²SCAN, with the search for lower states, in our DFT code, 3 runs (110 atoms): 40 to 314 s each on 8 vCPUs (AMD EPYC 9755, Intel Xeon).", "the free atom in r²SCAN, in our DFT code (1 atoms): 367 s on 8 vCPUs (AMD EPYC).", "the free atom in r²SCAN+rVV10, in our DFT code (1 atoms): 169 s on 8 vCPUs (AMD EPYC).", "the free atom in PBEsol, in our DFT code (1 atoms): 37 s on 8 vCPUs (AMD EPYC).", "the free atom in HSE06, in our DFT code (1 atoms): 197 s on 8 vCPUs (AMD EPYC).", "the free atom in DD-PBE0, in our DFT code (1 atoms): 194 s on 8 vCPUs (AMD EPYC).", "the guest's own crystal, relaxed in r²SCAN, in our DFT code (2 atoms): 24 s on 8 vCPUs (AMD EPYC).", "the guest's own crystal, relaxed in r²SCAN+rVV10, in our DFT code (2 atoms): 17 s on 8 vCPUs (AMD EPYC).", "the guest's own crystal, relaxed in PBEsol, in our DFT code (2 atoms): 10 s on 8 vCPUs (AMD EPYC)."]}